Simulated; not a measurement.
{"material": "amorphous Ba₀.₇Ti₀.₃O₁.₃ on 4H-SiC", "family": "amorphous insulators on GaN and silicon carbide", "design": {"channel": "4H-SiC", "host": "Ba", "guest": "Ti", "share": 0.3, "nitrogen": 0}, "what": "one cell of amorphous Ba₀.₇Ti₀.₃O₁.₃", "formula": "Ba28Ti12O52", "method": "Quenched from the melt with the learned potential PET-MAD, which also gave the vibrations, and relaxed with its cell in r²SCAN (our DFT code). The gap with vibrations is from one snapshot, so its difference from the gap at rest is noisy. A gap is at Γ. It passes over one filled level for every 20 anions, and up to as many empty ones that are spread over fewer than ten atoms. The optical permittivity is from r²SCAN in VASP.", "check_against_measurements": {"summary": "Barriers for holes were compared with 18 photoemission values from three groups, mostly of simple oxides on GaN. A change of insulator within one group's values was 0.63 eV off, against 1.03 eV for predicting no change, but among the metal oxides alone it was hardly better than predicting no change. Barriers for electrons failed the same check (1.6 eV off, no better than no change), and oxynitrides, the interface's own dipole and the other properties are unchecked.", "properties": {"barrier for holes": {"bar": "missed, with an error in a change of 0.63 eV, where 0.5 was allowed and predicting no change gives 1.03", "least_change_taken_as_resolved": "0.65 eV"}}, "failed": {"barrier for electrons": "an error in a change of 1.63 eV, against a bar of 0.50 and 1.60 for predicting no change"}}, "known_limit": "Against 12 measured cases on GaN and SiC, ten of this method's conduction edges were within about 0.8 eV, as often high as low. MgO's was about 3 eV too low, and that of an oxide of Al and Ti 1.5 eV too high. So a change in the barrier for electrons between insulators was no better than predicting none.", "caveats": ["By our own rule, a cell is partly crystallised if its cations' strongest Bragg peak is over half a perfect crystal's. Glassy ones have 0.15 to 0.4 of it, and some lie between.", "The hybrid's gaps of these glasses can miss those of real films by about 2 eV either way. Silica's is 9.9 eV against a measured 8.9 (Afanas'ev and Stesmans, 2000), and MgO's barriers on GaN are 2.3 eV for holes and 0.1 for electrons, against a measured 1.2 and 2.8 (Supardan and colleagues, 2019)."], "quench_ps": 13.8, "partly_crystallised": false, "density_g_cm3": 4.466, "optical_permittivity_zz": 3.271, "gap_ev": {"r2scan": 3.159, "hse06": 4.05, "dielectric_dependent_pbe0": 5.234, "dielectric_dependent_pbe0_with_vibrations": 5.046}, "cations": {"Ba": {"anions_around": 5.643, "median_bond_angstrom": 2.709}, "Ti": {"anions_around": 4.083, "median_bond_angstrom": 1.815}}, "largest_force_left_ev_angstrom": 0.046, "structure_from_learned_potential": {"lattice_angstrom": [[12.599, 0.0, 0.0], [0.0, 12.599, 0.0], [0.0, 0.0, 12.599]], "sites_fractional": [["Ti", 0.131, 0.0146, 0.2773], ["Ba", 0.6933, 0.4094, 0.7584], ["Ti", 0.4899, 0.1646, 0.0124], ["O", 0.1796, 0.4088, 0.3731], ["Ba", 0.7373, 0.2867, 0.0607], ["Ti", 0.8526, 0.9796, 0.6004], ["O", 0.8584, 0.4278, 0.5828], ["O", 0.7973, 0.5583, 0.809], ["Ba", 0.3505, 0.8092, 0.3663], ["Ti", 0.7851, 0.105, 0.8021], ["Ba", 0.9212, 0.6217, 0.6675], ["Ba", 0.0731, 0.4757, 0.0249], ["O", 0.2777, 0.3184, 0.8509], ["O", 0.626, 0.1269, 0.3843], ["Ti", 0.7965, 0.8237, 0.1813], ["Ba", 0.0513, 0.8186, 0.1119], ["O", 0.5135, 0.54, 0.1451], ["Ba", 0.1126, 0.9695, 0.7453], ["O", 0.8735, 0.8432, 0.5672], ["O", 0.5131, 0.1637, 0.5759], ["O", 0.4334, 0.7877, 0.8951], ["O", 0.3749, 0.1616, 0.0992], ["Ba", 0.8256, 0.6155, 0.992], ["Ti", 0.5894, 0.064, 0.5055], ["O", 0.8902, 0.018, 0.7388], ["Ba", 0.4649, 0.0543, 0.2582], ["Ba", 0.4955, 0.7307, 0.0798], ["O", 0.2431, 0.6424, 0.8432], ["O", 0.407, 0.8732, 0.1801], ["Ti", 0.1389, 0.276, 0.8721], ["O", 0.0309, 0.6681, 0.9612], ["Ba", 0.4874, 0.591, 0.5669], ["Ba", 0.4037, 0.4448, 0.9807], ["O", 0.0902, 0.1602, 0.8047], ["Ba", 0.4069, 0.1994, 0.7594], ["O", 0.5949, 0.1207, 0.0996], ["O", 0.4648, 0.0601, 0.9168], ["Ba", 0.6655, 0.8044, 0.4781], ["O", 0.9981, 0.5552, 0.3646], ["O", 0.2537, 0.4516, 0.118], ["O", 0.7895, 0.2329, 0.7394], ["O", 0.8627, 0.9298, 0.1107], ["Ti", 0.757, 0.4811, 0.4991], ["Ba", 0.3533, 0.5252, 0.2718], ["O", 0.9296, 0.0702, 0.5257], ["O", 0.6319, 0.4478, 0.5669], ["O", 0.6666, 0.0269, 0.7997], ["O", 0.7346, 0.424, 0.3659], ["O", 0.1496, 0.0002, 0.1337], ["Ba", 0.9202, 0.3798, 0.2752], ["O", 0.8543, 0.2074, 0.1877], ["Ba", 0.665, 0.5947, 0.2651], ["Ba", 0.2273, 0.4724, 0.7065], ["O", 0.2372, 0.281, 0.5789], ["O", 0.3537, 0.2517, 0.3753], ["O", 0.6893, 0.7721, 0.097], ["O", 0.5275, 0.2861, 0.9426], ["O", 0.4027, 0.7434, 0.6764], ["O", 0.7083, 0.9963, 0.5621], ["Ba", 0.9511, 0.7515, 0.3971], ["Ba", 0.5543, 0.3155, 0.4287], ["O", 0.8699, 0.45, 0.0949], ["O", 0.1106, 0.5485, 0.5631], ["Ba", 0.3074, 0.0875, 0.5194], ["Ba", 0.9709, 0.2594, 0.6476], ["Ba", 0.4809, 0.9298, 0.7423], ["Ba", 0.222, 0.2603, 0.1883], ["O", 0.5178, 0.6762, 0.384], ["Ba", 0.9783, 0.1136, 0.0581], ["O", 0.0716, 0.3888, 0.8126], ["O", 0.4951, 0.9596, 0.4717], ["O", 0.0351, 0.9105, 0.3036], ["Ba", 0.6777, 0.9709, 0.9932], ["O", 0.8064, 0.1234, 0.9433], ["O", 0.7678, 0.6246, 0.488], ["Ti", 0.1215, 0.7288, 0.8657], ["O", 0.1525, 0.8581, 0.9217], ["O", 0.8887, 0.7172, 0.1918], ["O", 0.3787, 0.4438, 0.4908], ["Ti", 0.281, 0.3437, 0.4593], ["O", 0.1039, 0.2708, 0.013], ["Ba", 0.855, 0.0654, 0.3265], ["O", 0.2123, 0.6481, 0.3677], ["O", 0.3109, 0.0246, 0.7092], ["Ba", 0.3094, 0.9587, 0.0141], ["O", 0.0607, 0.7582, 0.745], ["O", 0.7644, 0.8596, 0.3176], ["Ti", 0.1255, 0.5433, 0.4217], ["O", 0.448, 0.5594, 0.7995], ["O", 0.2582, 0.9985, 0.3482], ["Ti", 0.3822, 0.6862, 0.805], ["O", 0.0682, 0.1422, 0.2862]]}, "structure_after_r2scan": {"lattice_angstrom": [[11.777, -0.579, 0.045], [-0.579, 12.824, 0.204], [0.045, 0.204, 12.96]], "sites_fractional": [["Ti", 0.148, 0.9989, 0.2504], ["Ba", 0.6795, 0.3514, 0.7474], ["Ti", 0.5075, 0.1714, 0.9795], ["O", 0.1365, 0.4093, 0.3967], ["Ba", 0.7806, 0.3051, 0.0074], ["Ti", 0.8415, 0.0332, 0.5439], ["O", 0.8466, 0.4252, 0.6165], ["O", 0.7935, 0.4689, 0.8633], ["Ba", 0.3244, 0.8148, 0.3532], ["Ti", 0.8172, 0.0793, 0.7872], ["Ba", 0.9516, 0.5467, 0.7424], ["Ba", 0.0737, 0.4756, 0.0422], ["O", 0.3038, 0.3523, 0.8447], ["O", 0.613, 0.1378, 0.37], ["Ti", 0.7684, 0.8432, 0.1856], ["Ba", 0.0346, 0.8078, 0.1093], ["O", 0.5197, 0.5181, 0.1817], ["Ba", 0.0876, 0.9668, 0.7609], ["O", 0.8829, 0.9291, 0.4693], ["O", 0.4906, 0.1517, 0.5617], ["O", 0.4622, 0.8296, 0.9014], ["O", 0.4028, 0.1827, 0.0815], ["Ba", 0.7847, 0.6011, 0.9874], ["Ti", 0.5675, 0.0647, 0.485], ["O", 0.9107, 0.0517, 0.6724], ["Ba", 0.4987, 0.0405, 0.2218], ["Ba", 0.4902, 0.7084, 0.1133], ["O", 0.2627, 0.6565, 0.8733], ["O", 0.3859, 0.8567, 0.1658], ["Ti", 0.1569, 0.3012, 0.8752], ["O", 0.0171, 0.6544, 0.9569], ["Ba", 0.5185, 0.6012, 0.5541], ["Ba", 0.4265, 0.4279, 0.0193], ["O", 0.1273, 0.18, 0.8087], ["Ba", 0.3486, 0.1933, 0.7313], ["O", 0.6182, 0.1055, 0.0449], ["O", 0.4451, 0.0872, 0.8785], ["Ba", 0.6604, 0.8195, 0.4296], ["O", 0.9439, 0.5397, 0.4353], ["O", 0.2482, 0.4537, 0.1457], ["O", 0.8271, 0.2191, 0.8022], ["O", 0.8773, 0.9355, 0.13], ["Ti", 0.7704, 0.4872, 0.5107], ["Ba", 0.3456, 0.5264, 0.3011], ["O", 0.8765, 0.1552, 0.4803], ["O", 0.627, 0.441, 0.5689], ["O", 0.6752, 0.0193, 0.7823], ["O", 0.7425, 0.4171, 0.3887], ["O", 0.1447, 0.9927, 0.11], ["Ba", 0.92, 0.3681, 0.2906], ["O", 0.8818, 0.2286, 0.1572], ["Ba", 0.7093, 0.5682, 0.2621], ["Ba", 0.2669, 0.5094, 0.7209], ["O", 0.2038, 0.2525, 0.5738], ["O", 0.3259, 0.2831, 0.3807], ["O", 0.7014, 0.7634, 0.084], ["O", 0.568, 0.2997, 0.9337], ["O", 0.447, 0.6976, 0.7175], ["O", 0.683, 0.9979, 0.5493], ["Ba", 0.9694, 0.7532, 0.4262], ["Ba", 0.5452, 0.3184, 0.4305], ["O", 0.8564, 0.4825, 0.1298], ["O", 0.1048, 0.4914, 0.5998], ["Ba", 0.2757, 0.0827, 0.4884], ["Ba", 0.9897, 0.2738, 0.6435], ["Ba", 0.4723, 0.9432, 0.7186], ["Ba", 0.2351, 0.2487, 0.1919], ["O", 0.4895, 0.6891, 0.375], ["Ba", 0.9926, 0.1081, 0.0387], ["O", 0.0818, 0.4099, 0.825], ["O", 0.468, 0.9567, 0.4507], ["O", 0.1038, 0.8644, 0.2963], ["Ba", 0.6694, 0.9392, 0.9635], ["O", 0.8759, 0.0133, 0.8947], ["O", 0.7416, 0.6271, 0.4963], ["Ti", 0.1265, 0.7257, 0.8736], ["O", 0.1445, 0.8539, 0.9269], ["O", 0.8283, 0.7547, 0.2763], ["O", 0.3567, 0.4475, 0.5222], ["Ti", 0.2505, 0.349, 0.4763], ["O", 0.1252, 0.2837, 0.0121], ["Ba", 0.8405, 0.0835, 0.2895], ["O", 0.1722, 0.6442, 0.4181], ["O", 0.2779, 0.0089, 0.6759], ["Ba", 0.3216, 0.9524, 0.005], ["O", 0.0702, 0.7416, 0.7494], ["O", 0.6702, 0.9162, 0.254], ["Ti", 0.0907, 0.5267, 0.4651], ["O", 0.4959, 0.609, 0.93], ["O", 0.2898, 0.0352, 0.2967], ["Ti", 0.4218, 0.6994, 0.8545], ["O", 0.066, 0.1059, 0.2766]]}, "run_times": ["r²SCAN and HSE06 on the channel's crystal in our DFT code (8 atoms): 8 s on 16 vCPUs (Intel Xeon).", "melt, quench and vibrations of the glass with PET-MAD, 6 runs (92 atoms): 1,592 to 2,067 s each on 4 vCPUs (AMD EPYC).", "r²SCAN relaxation of the glass in our DFT code, 6 runs (92 atoms): 388 to 968 s each on 16 vCPUs (Intel Xeon).", "levels of the glass in our DFT code, once with HSE06 and twice with dielectric-dependent PBE0, 6 runs (92 atoms): 387 to 538 s each on 16 vCPUs (Intel Xeon).", "melt and quench of the insulator on the channel with PET-MAD, 10 runs (272 atoms): 1,308 to 2,145 s each on 16 vCPUs (AMD EPYC).", "r²SCAN relaxation of the stack in our DFT code, 10 runs (368 atoms): 304 to 616 s each on 16 vCPUs (Intel Xeon)."]}